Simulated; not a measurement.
{"film": "RuAl", "face": "RuAl(100)", "precursor": "RuCl4", "co_reactants": ["AlH3(N(CH3)3)"], "about": "A calculated cycle of thermal atomic layer deposition (ALD), in growth on one face of the film itself, so it says nothing of nucleation on another material. Its values are calculated, and use a measurement only where they say so. The precursor and the process may never have been tried, and volatility wasn't calculated. * marks an adsorbed species, (g) a gas and (s) a solid. Formulas show which atoms are joined, and no multiple bonds.", "caveat": "In rev-vdW-DF2's tests of this slab with Cl, CO and an adatom, a finer k-mesh than the energies' moved an energy of adsorption by up to 0.02 eV (0.9%), a wider cell (where the site was the same) by 0.02 eV (0.9%), and more held layers by 0.02 eV (1.2%), where the percentages are of those energies' mean size.", "series": ["Thermal ALD on RuAl(100) with AlH3(N(CH3)3), in which the metal's precursor changes", "Thermal ALD on RuAl(100) from RuCl4, in which the co-reactant changes", "Thermal ALD from RuCl4 and AlH3(N(CH3)3), in which the film or its face changes"], "conditions": "RuCl4 at 10 Pa for 2 s, then AlH3(N(CH3)3) at 100 Pa for 10 s, each followed by 5 s in vacuum. Single RuCl4 units are in equilibrium with larger molecules, which are taken to land as such units with no barrier.", "method": {"slab": "The slab was cut from the crystal at rev-vdW-DF2's lattice (a = 2.993 Å), and is 8.8 Å thick, with its lowest 57% of atoms held and Al outermost. In rev-vdW-DF2 it had the lowest surface energy of 8 endings of 5 low-index faces that aren't polar, each in its smallest cell, at chemical potentials midway between those of the film's equilibria with its two neighbouring solids.", "dft": "Plane-wave PAW DFT in our DFT code. Each adsorbed fragment and each step was calculated alone on a slab about 11 to 14 Å wide. Learned potentials proposed poses and paths, and rev-vdW-DF2 gave the structures and the adsorbates' harmonic vibrations. r²SCAN+rVV10, optB88-vdW and RPBE are single points on those. optB88-vdW is close kin to rev-vdW-DF2, so their agreement shows little. RPBE has no dispersion, and can leave a molecule unbound on those structures, which acts as a false barrier to its landing, so its kinetics means little for bulky precursors.", "network": "The steps were listed by rule: the loss of each ligand, the scissions of small fragments, chosen transfers of H and of ligands, and the ways to volatile products. A step outside that list may be faster. A metal complex or silane that any of our cycles doses is taken only in the pose in which it lands, even where a step makes it on the face. Some have a form that is lower by 0.2 to about 2 eV, so such a step can be far too slow. A larger ligand breaks down only by the one or two routes that a rough search with the learned potential PET-MAD found easiest, and takes H in one order. That choice matters: for one Ru precursor, adding other cycles' carbon fragments cut the growth 7 to 600 times, and the precursor's own deposition thousands of times. The co-reactant by itself runs on all this cycle's steps, which depend on the precursor's ligands, so its own deposit, and whether growth counts as self-limited, can differ greatly between cycles on one face.", "rates": "Harmonic transition-state theory, on the adsorbates' own modes less a saddle's lowest, with those under 50 cm⁻¹ raised to that, and ideal gases with their full entropy. There's no tunnelling, and equivalent paths count once. Diffusion and a molecule's landing in its adsorbed state are assumed to have no barrier. An atom joins or leaves a solid, with no barrier, as a bare adatom. On a flat face a lone one usually lies well above the solid, so the last ligand may leave more easily at a real step or island. A metal atom can also do so with one of the face's O, as at a kink, and in a further run with one halogen. Either can give etching, which may or may not be real. Where DFT's layers of a compound film's own elements, or of Al or Zn, gather into islands, atoms also pass straight between those and the solids, which can speed etching as well as growth, though a step's values are a lone adatom's. Other atoms first have to leave theirs.", "simulation": "Our own mean-field rate equations, with 15 sites a nm² and nothing fitted to measurements, ran from the clean face for up to 100 cycles. Residues can go on building up for thousands, so even a growth that isn't marked as still changing may later fall, or stop. By-products never return, one with a metal, Si or B but no C or H leaves no faster than its vapour pressure in that functional allows (where it isn't also a reactant, and the calculated solids and 100 Pa of O2 can make it up; RPBE's is often many powers of ten above the others', and can give false etching), and the face keeps its structure. In a cycle, residues stay on top and block the face, and a solid that their chemical potentials favour is only noted. The precursor was also run by itself, on the steps that all its cycles on this face share, and once more with its metal's carbides, nitrides, oxides and phosphides free to grow and one atomic layer of the film within reach. Any carbon of its own can also become graphite, with no barrier, in a third such run, and in no other. In those three its own O, and its N except on a nitride, are crowded as its other fragments are. No other solid has a surface of its own, so the model can miss the growth of an oxide that ends a real window. The cycles ended sooner only where they repeated exactly, or were very slow to integrate. Any others are marked as still changing if their deposit varied by over 5% plus 0.005 atoms a nm² in the last 30, unless they swing. A swing's mean can depend on the time steps. The metal and each calculated compound of the film's two elements can grow, with no barrier to nucleation or to mixing, though a bare metal atom reaches a compound only through its pure solid, and one atomic layer of the earlier film can react in each cycle, or in the whole of a reactant's run by itself. Many windows rest on that depth. Bare foreign adatoms that are under 1e-20 a site name no solid, unless the face also holds islands of them, or bare carbon chains. A gas whose solids weren't calculated is assumed to have another halide's vapour pressure: RuCl3 takes RuI3's. In rev-vdW-DF2 at 300 °C, 37 pairs of one metal's like chlorides, bromides and iodides, of which at least one was under 100 Pa, differed by a mean 0.8 powers of ten (6% of the free energy of vaporisation), and Mo's and Rh's fluorides by up to 4.", "crowding": "A fragment's binding weakens as in DFT's layers of it, or of one with the same two or more atoms other than H, and steeply beyond the densest, which a small cell can make too sharp for a large ligand. Any other, and NH3, is raised by the layer's spreading pressure times its van der Waals footprint, and if it's volatile by at most its binding. Any attraction in DFT's layers is left out, unless single atoms gather into islands. A gas with a calculated vapour pressure counts as volatile above 1e-4 Pa, a sharp switch that can itself start or stop the growth. Only this cycle's own layers lend their curves, so another cycle on this face may crowd the same fragment differently. A molecule that may lie on top of the layer takes almost no room, so one that evaporates slowly can pile up past a layer. A metal complex's saddle is raised as its reactants are, and any other by the mean of its two sides. There are no hydrogen bonds between unlike species, so NH3 and H2O are hindered too much. In 5678 of our rev-vdW-DF2 calculations of a fragment or a saddle in a layer of another, made after this rule was chosen, the mean rise was 0.52 eV, and 0.80 eV by this rule, whose mean error was 0.50 eV (77% of the rises' mean size). 40% of those layers were of O, CO, Cl or F, and 75% on pure metals. A full layer can jam, since a step's products need their whole size in it, which can give a false lack of growth. Growth can be very sensitive to those sizes: making one residue 7% smaller cut one cycle's a hundredfold, and giving fragments that differ only in H their own sizes, in place of one, moved some onsets by over 200 K, in several functionals alike. The model also assumes that H crowds only H, that bare metal atoms crowd only each other, that a co-reactant's own O, N, halogen, Si, B, Al or Zn species crowd only each other (but for O beside a halide or oxide precursor), and that all the rest crowd each other. In DFT's layers those groups do crowd each other. The assumption stands in for a real layer's defects and for reactions on top of it, so the groups' amounts can add up to more than a real face holds. One further run has a single group. Where a layer was calculated in two cells, and its lone fragment binds more strongly in the wider one than in the narrower, that gain is left out, as is any smaller repulsion. Once off its Al, the alane's amine is crowded with the precursor's residues, on its own layer's curve, but is raised by at most its binding."}, "checks_against_measurements": ["This model missed our pass mark against published processes (70% of each outcome right, and temperatures within 50 K, better than guessing their median and 75% in order). So did an earlier version, whose cases guided its changes. It ran at its own doses, on flat faces, and is fitted to no case, but wasn't built blind to any. Growth counted, self-limited or not, at any temperature that the paper tried, unless one foreign solid stayed favoured. The figures are rev-vdW-DF2's. Its new cases are too few for a pass. Of 6 processes that grew the metal, it grew it in 3, but all of those are just old cases with one more dose. In 6 that grew an oxide or a nitride, it grew no metal, but nothing else either. For 7 precursors, its temperatures of decomposition were a mean 219 K from the published ones (42% of the absolute temperature; +162 K with its sign), or 120 K (23%; +40 K) if their carbon can become graphite, against 85 K for guessing their median. Many of the published ones are only upper bounds, and one is disputed. On the old cases, which are no test of the changes, it grew the metal in 19 of the 24 that did (RPBE in 4, and rev-vdW-DF2 in 2 if every adsorbate crowds every other), and wrongly in 3 of the 11 that didn't. It was off by 78 K (16%; +58 K) in 18 lowest reported temperatures of growth, against 47 K for guessing, and by 267 K (50%; +255 K) in 8 of decomposition, or 126 K (24%; +37 K) with graphite, against 86 K. Temperatures outside 50 to 650 °C count as those ends, and without graphite 9 of the 15 precursors didn't decompose below 650 °C. Most of the processes that grew the metal burn the ligands of Ru, Rh or Ir, and none confirms the model's growth from a chloride, or of a silicide or an aluminide.", "Against the tabulated enthalpies of 26 whole reactions of 12 precursors (halides, carbonyls and RuO₄), for each molecule of precursor, the mean absolute error was 1.57 eV (47% of the mean size) in rev-vdW-DF2, 1.59 (47%) in r²SCAN+rVV10, 1.94 (57%) in optB88-vdW and 1.76 (52%) in RPBE. Every one was too far uphill in every method, so the methods' spread doesn't show this error. VASP repeated three of them in all but RPBE, and was a further 0.05 to 0.36 eV uphill (2% to 13% of the error). In rev-vdW-DF2, 93 differences between them of over 0.3 eV (5.1 on average) were 15% off, and 95% had the right sign. So rev-vdW-DF2 missed our pass mark (0.5 eV and 15%). For 3 that burn two precursors' ligands, the mean absolute error was 5.53 eV (8.9% of the mean size) in rev-vdW-DF2, 4.46 (7.1%) in r²SCAN+rVV10, 5.67 (9.1%) in optB88-vdW and 4.88 (7.8%) in RPBE. So rev-vdW-DF2 missed our pass mark (the same).", "Against 15 barriers of small molecules on Ru, Rh, Ir and NiAl, derived from measurements (three are those of functionals that match molecular beams, one of them RPBE), the mean absolute error was 0.41 eV (46% of the mean size) in rev-vdW-DF2, 0.50 (55%) in r²SCAN+rVV10, 0.35 (39%) in optB88-vdW and 0.16 (18%) in RPBE. On average rev-vdW-DF2 put the 7 from the gas 0.56 eV (77%) too low, the 5 splittings on the surface 0.29 eV (31%) too low and the 3 recombinations 0.28 eV (22%) too high. In rev-vdW-DF2, 29 differences between them of over 0.2 eV (0.87 on average) were 58% off, and 86% had the right sign. So rev-vdW-DF2 missed our pass mark (0.2 eV and 25%, with differences under 50% off and 85% right in sign). RPBE met it. Trends between faces are barely tested. No measured case had a halogen, a precursor or a large ligand, or was on Mo or a silicide.", "Against 9 binding energies of H, O and small molecules on Ru, Rh and Ir, derived from measurements, the mean absolute error was 0.33 eV (29% of the mean size) in rev-vdW-DF2, 0.49 (43%) in r²SCAN+rVV10, 0.33 (29%) in optB88-vdW and 0.29 (25%) in RPBE. In rev-vdW-DF2, all of them were too strong. RPBE's error is mostly that of NH₃ and two alkanes, which it binds too weakly or not at all. In rev-vdW-DF2, 7 differences between them of over 0.2 eV (0.61 on average) were 25% off, and 100% had the right sign. So rev-vdW-DF2 missed our pass mark (0.2 eV and 25%, with differences under 50% off and 85% right in sign). Trends between faces are barely tested. No measured case had a halogen, a precursor or a large ligand, or was on Mo or a compound."], "this_network": {"fragments": 66, "steps": {"with a saddle": 96, "with no saddle on their lowest proposed path": 5, "with an estimated top": 4, "dropped, since a fragment of theirs falls apart by itself": 1, "left out for want of a value": 1}, "layers": 16, "left_out": ["RuCl* + H* → Ru* + HCl*"]}, "how_steps_are_given": "Each functional's list is the reaction energy and the barrier (electronic, in eV), and log10 of the rate constant per second at 200, 300 and 400 °C. All are for the bare face, and count from reactants that lie apart, so crowding changes them. A rate is the constant times each reactant's coverage, and a landing's is for one site at its dose's pressure. The bonds and the prefactor are rev-vdW-DF2's, and the prefactor goes with the electronic barrier at 300 °C. The lists of fastest steps rank only scissions, chosen transfers and desorption, and not additions or most other reverse steps, which may be faster.", "cycle": {"simulation": "rev-vdW-DF2's at 175 °C", "outcome": "growth, off the film's composition; the co-reactant by itself, from the clean face, goes on depositing its own metal", "its last cycle's balance for each Ru atom, to two figures, without traces but with side reactions, which an endless supply of gas can make huge": "0.95 AlH3(N(CH3)3)(g) + 0.15 [RuCl4]2(g) + 0.7 RuCl4(g) → Ru(s) + 0.55 AlCl3(g) + 0.41 AlHCl2(g) + 0.95 N(CH3)3(g) + 0.42 Cl2(g) + 0.87 H2(g) + 0.71 HCl(g)", "doubt": "For its gases to leave at 175 °C, the model's crowding has to weaken their binding: Cl2's by at least 4.1 eV. On a real face they may stay, or react in another way.", "route": "One closed route along that cycle's net flows, for one unit of Ru. Others run beside it, so its net reaction needn't be the balance.", "net": {"reaction": "4/3 AlH3(N(CH3)3)(g) + RuCl4(g) → Ru(s) + 4/3 AlCl3(g) + 4/3 N(CH3)3(g) + 2 H2(g)", "electronic energy, and free energy at 200, 300 and 400 °C with each gas at 1 bar, in eV": {"rev-vdW-DF2": [-5.9, -7.28, -7.55, -7.82], "r²SCAN+rVV10": [-5.98, -7.36, -7.63, -7.9], "optB88-vdW": [-5.71, -7.1, -7.36, -7.63], "RPBE": [-5.85, -7.24, -7.51, -7.78]}, "agreement": "The functionals agree on the sign at 300 °C, where they differ by up to 0.27 eV, or 4% of its mean size.", "by_other_methods": {"about": "Enthalpy at 298 K, partly from measurement. The gases and the solid's free atoms are in each method, in Gaussians, with rev-vdW-DF2's vibrations. The atoms condense by their elements' measured enthalpies of sublimation (CRC Handbook, 2000), and a compound forms from its elements in rev-vdW-DF2. It has no spin–orbit coupling, whose lowering of a heavy atom would put deposition further downhill. No rate or simulation uses it. Against the tabulated enthalpies of 12 reductions of gaseous halides and oxides by H₂, the mean absolute error was 0.46 eV (20% of the mean size) in ωB97M-V, 0.55 (23%) in ωB97M(2) and 0.35 (15%) in CCSD(T). So ωB97M-V missed our pass mark (0.5 eV and 15%). On the 26 reactions by which the slabs' methods were checked, the mean absolute error was 0.72 eV (21% of the mean size) in ωB97M-V, 0.85 (25%) in ωB97M(2) and 0.32 (9.4%) in CCSD(T). On the 3 that burn ligands, the mean absolute error was 1.68 eV (2.7% of the mean size) in ωB97M-V, 1.68 (2.7%) in ωB97M(2) and 0.32 (2.1%) in CCSD(T) (on the 1 that gave a value). No scored case had Rh or Ir.", "enthalpy_at_25_°C_eV": {"CCSD(T)": -6.97, "ωB97M-V": -6.99, "ωB97M(2)": -6.55}}}, "doses": [{"dose": "RuCl4", "sum": "RuCl4(g) + 4/3 AlH3Cl* + 8/3 Cl* → RuCl4* + 4/3 AlCl3(g) + 4 H*", "steps": [{"step": "RuCl4(g) → RuCl4*", "rev-vdW-DF2": [-6.84, 0.0, 3.7, 3.7, 3.6], "r²SCAN+rVV10": [-7.04, 0.0, 3.3, 3.7, 3.6], "optB88-vdW": [-6.94, 0.0, 3.7, 3.7, 3.6], "RPBE": [-5.5, 0.0, 3.7, 3.7, 3.6]}, {"step": "AlH3Cl* → AlH2Cl* + H*", "times": "4/3", "rev-vdW-DF2": [0.57, 0.99, 3.8, 5.6, 6.9], "r²SCAN+rVV10": [0.69, 1.12, 2.5, 4.5, 5.9], "optB88-vdW": [0.51, 0.97, 4.1, 5.8, 7.0], "RPBE": [0.43, 0.93, 4.5, 6.2, 7.3], "bonds_at_the_saddle": "Al–H 3.84 Å", "log10_prefactor": 14.4}, {"step": "AlH2Cl* → AlHCl* + H*", "times": "4/3", "rev-vdW-DF2": [0.55, 0.96, 3.6, 5.3, 6.5], "r²SCAN+rVV10": [0.92, 1.28, 0.2, 2.5, 4.1], "optB88-vdW": [0.5, 0.94, 3.8, 5.5, 6.6], "RPBE": [0.54, 0.97, 3.5, 5.2, 6.4], "bonds_at_the_saddle": "Al–H 3.70 Å", "log10_prefactor": 13.8}, {"step": "AlHCl* + Cl* → AlHCl2*", "times": "4/3", "rev-vdW-DF2": [-0.38, 0.2, 9.8, 10.2, 10.5], "r²SCAN+rVV10": [-0.71, 0.21, 9.7, 10.1, 10.4], "optB88-vdW": [-0.34, 0.22, 9.6, 10.0, 10.3], "RPBE": [-0.31, 0.32, 8.6, 9.2, 9.6], "bonds_at_the_saddle": "Al–Cl 3.40 Å", "log10_prefactor": 12.0}, {"step": "AlHCl2* → AlCl2* + H*", "times": "4/3", "rev-vdW-DF2": [0.9, 1.15, 2.2, 4.2, 5.7], "r²SCAN+rVV10": [1.12, 1.37, -0.1, 2.3, 4.1], "optB88-vdW": [0.84, 1.11, 2.6, 4.6, 6.0], "RPBE": [0.79, 1.06, 3.1, 5.0, 6.3], "bonds_at_the_saddle": "Al–H 3.63 Å", "log10_prefactor": 14.3}, {"step": "AlCl2* + Cl* → AlCl3*", "times": "4/3", "note": "Its lowest proposed path had no saddle. Any further barrier is the height of a pose on that path over the lowest one.", "rev-vdW-DF2": [-0.51, 0.06, 12.2, 12.4, 12.5], "r²SCAN+rVV10": [-0.65, 0.04, 12.4, 12.5, 12.6], "optB88-vdW": [-0.47, 0.08, 12.0, 12.2, 12.3], "RPBE": [-0.34, 0.17, 10.9, 11.3, 11.6], "log10_prefactor": 12.8}, {"step": "AlCl3* → AlCl3(g)", "times": "4/3", "rev-vdW-DF2": [2.54, 2.54, -9.3, -4.8, -1.6], "r²SCAN+rVV10": [2.66, 2.66, -10.5, -5.8, -2.5], "optB88-vdW": [2.57, 2.57, -9.6, -5.0, -1.9], "RPBE": [1.67, 1.67, 0.0, 2.9, 4.9], "log10_prefactor": 17.6}]}, {"dose": "AlH3(N(CH3)3)", "sum": "4/3 AlH3(N(CH3)3)(g) + RuCl4* + 4 H* → Ru(s) + 4/3 AlH3Cl* + 4/3 N(CH3)3(g) + 2 H2(g) + 8/3 Cl*", "steps": [{"step": "AlH3(N(CH3)3)(g) → AlH3(N(CH3)3)*", "times": "4/3", "rev-vdW-DF2": [-2.11, 0.0, 4.9, 4.9, 4.9], "r²SCAN+rVV10": [-2.33, 0.0, 4.9, 4.9, 4.9], "optB88-vdW": [-2.07, 0.0, 4.9, 4.9, 4.9], "RPBE": [-1.28, 0.0, 4.9, 4.9, 4.9]}, {"step": "AlH3(N(CH3)3)* → AlH3* + N(CH3)3*", "times": "4/3", "rev-vdW-DF2": [0.11, 0.75, 6.8, 8.1, 9.0], "r²SCAN+rVV10": [0.17, 0.89, 5.4, 6.9, 8.0], "optB88-vdW": [0.09, 0.74, 6.9, 8.2, 9.0], "RPBE": [0.17, 0.61, 8.3, 9.3, 10.0], "bonds_at_the_saddle": "Al–N 4.18 Å", "log10_prefactor": 14.7}, {"step": "RuCl4* → RuCl3* + Cl*", "rev-vdW-DF2": [-0.22, 0.53, 7.6, 8.6, 9.2], "r²SCAN+rVV10": [0.02, 0.57, 7.1, 8.2, 8.9], "optB88-vdW": [-0.29, 0.47, 8.2, 9.1, 9.7], "RPBE": [-0.48, 0.47, 8.2, 9.0, 9.7], "bonds_at_the_saddle": "Ru–Cl 3.03 Å", "log10_prefactor": 13.2}, {"step": "N(CH3)3* → N(CH3)3(g)", "times": "4/3", "rev-vdW-DF2": [0.99, 0.99, 7.2, 8.8, 9.9], "r²SCAN+rVV10": [1.07, 1.07, 6.4, 8.1, 9.3], "optB88-vdW": [1.05, 1.05, 6.6, 8.3, 9.5], "RPBE": [0.17, 0.17, 13.0, 13.1, 13.1], "log10_prefactor": 17.5}, {"step": "RuCl3* → RuCl2* + Cl*", "rev-vdW-DF2": [-0.58, 0.01, 12.2, 12.2, 12.3], "r²SCAN+rVV10": [-0.52, 0.05, 11.8, 11.9, 12.0], "optB88-vdW": [-0.6, 0.01, 12.3, 12.3, 12.3], "RPBE": [-0.74, 0.0, 12.5, 12.5, 12.5], "bonds_at_the_saddle": "Ru–Cl 3.19 Å", "log10_prefactor": 12.4}, {"step": "RuCl2* → RuCl* + Cl*", "rev-vdW-DF2": [-0.54, 0.31, 9.3, 9.9, 10.3], "r²SCAN+rVV10": [-0.35, 0.48, 7.6, 8.5, 9.1], "optB88-vdW": [-0.6, 0.27, 9.8, 10.3, 10.7], "RPBE": [-0.8, 0.27, 9.8, 10.3, 10.6], "bonds_at_the_saddle": "Ru–Cl 3.13 Å", "log10_prefactor": 12.7}, {"step": "RuCl* → Ru* + Cl*", "rev-vdW-DF2": [0.06, 0.56, 6.5, 7.5, 8.3], "r²SCAN+rVV10": [0.13, 0.62, 5.9, 7.0, 7.8], "optB88-vdW": [0.0, 0.53, 6.9, 7.8, 8.5], "RPBE": [0.06, 0.64, 5.6, 6.8, 7.6], "bonds_at_the_saddle": "Ru–Cl 3.09 Å", "log10_prefactor": 12.5}, {"step": "AlH3* + Cl* → AlH3Cl*", "times": "4/3", "rev-vdW-DF2": [-0.41, 0.24, 9.7, 10.1, 10.4], "r²SCAN+rVV10": [-0.53, 0.23, 9.8, 10.1, 10.4], "optB88-vdW": [-0.35, 0.29, 9.1, 9.6, 10.0], "RPBE": [-0.3, 0.34, 8.7, 9.2, 9.6], "bonds_at_the_saddle": "Al–Cl 3.92 Å", "log10_prefactor": 12.2}, {"step": "Ru* → Ru(s)", "reaction_energy_eV": {"rev-vdW-DF2": -1.54, "r²SCAN+rVV10": -1.83, "optB88-vdW": -1.37, "RPBE": -1.11}}, {"step": "RuCl3* + H* → RuHCl3*", "times": "2", "rev-vdW-DF2": [-0.8, 0.48, 8.1, 8.9, 9.5], "r²SCAN+rVV10": [-1.12, 0.31, 9.9, 10.4, 10.8], "optB88-vdW": [-0.71, 0.6, 6.9, 7.9, 8.7], "RPBE": [-0.67, 0.65, 6.3, 7.4, 8.3], "bonds_at_the_saddle": "Ru–H 2.05 Å", "log10_prefactor": 13.2}, {"step": "RuHCl3* + H* → RuCl3* + H2*", "times": "2", "note": "Its lowest proposed path had no saddle. Any further barrier is the height of a pose on that path over the lowest one.", "rev-vdW-DF2": [1.13, 1.18, 5.0, 7.3, 8.9], "r²SCAN+rVV10": [1.28, 1.31, 3.5, 6.0, 7.8], "optB88-vdW": [1.15, 1.2, 4.9, 7.1, 8.8], "RPBE": [1.0, 1.0, 6.4, 8.4, 9.9], "log10_prefactor": 17.6}, {"step": "H2* → H2(g)", "times": "2", "rev-vdW-DF2": [0.05, 0.05, 11.7, 11.7, 11.6], "r²SCAN+rVV10": [0.04, 0.04, 11.8, 11.7, 11.6], "optB88-vdW": [0.06, 0.06, 11.6, 11.6, 11.5], "RPBE": [-0.01, 0.0, 12.3, 12.1, 12.0], "log10_prefactor": 12.1}]}]}, "competing_reactions": {"fastest_steps_of_each_reactant_and_ligand": {"RuCl4*": [{"step": "RuCl4* + Al* → RuCl3* + AlCl*", "note": "Its top is the highest of several saddles.", "rev-vdW-DF2": [-0.12, 0.4, 8.4, 9.2, 9.7], "r²SCAN+rVV10": [0.09, 0.53, 7.1, 8.1, 8.7], "optB88-vdW": [-0.17, 0.37, 8.8, 9.4, 9.9], "RPBE": [-0.24, 0.61, 6.2, 7.3, 8.1], "bonds_at_the_saddle": "Ru–Cl 2.40 Å, Cl–Al 3.25 Å", "log10_prefactor": 12.7}, {"step": "RuCl4* → RuCl3* + Cl*", "values": "as above"}, {"step": "RuCl4* + AlH3* → AlH3Cl* + RuCl3*", "rev-vdW-DF2": [-0.63, 0.67, 5.8, 7.1, 8.0], "r²SCAN+rVV10": [-0.51, 0.67, 5.8, 7.0, 7.9], "optB88-vdW": [-0.64, 0.62, 6.3, 7.5, 8.3], "RPBE": [-0.78, 0.76, 4.8, 6.3, 7.3], "bonds_at_the_saddle": "Ru–Cl 3.10 Å, Cl–Al 3.23 Å", "log10_prefactor": 12.9}, {"step": "RuCl4* → RuCl4(g)", "rev-vdW-DF2": [6.84, 6.84, -53.9, -41.4, -32.6], "r²SCAN+rVV10": [7.04, 7.04, -56.1, -43.2, -34.1], "optB88-vdW": [6.94, 6.94, -55.0, -42.3, -33.4], "RPBE": [5.5, 5.5, -39.6, -29.6, -22.6], "log10_prefactor": 18.7}], "AlH3(N(CH3)3)*": [{"step": "AlH3(N(CH3)3)* → AlH3* + N(CH3)3*", "values": "as above"}, {"step": "AlH3(N(CH3)3)* → AlH2(N(CH3)3)* + H*", "rev-vdW-DF2": [0.66, 0.88, 4.6, 6.1, 7.2], "r²SCAN+rVV10": [0.79, 1.01, 3.2, 5.0, 6.2], "optB88-vdW": [0.63, 0.86, 4.7, 6.3, 7.3], "RPBE": [0.59, 0.84, 5.0, 6.5, 7.5], "bonds_at_the_saddle": "Al–H 3.76 Å", "log10_prefactor": 13.9}, {"step": "AlH3(N(CH3)3)* → AlH3(N(CH3)3)(g)", "rev-vdW-DF2": [2.11, 2.11, -3.4, 0.4, 3.0], "r²SCAN+rVV10": [2.33, 2.33, -5.8, -1.6, 1.3], "optB88-vdW": [2.07, 2.07, -3.0, 0.7, 3.2], "RPBE": [1.28, 1.28, 5.4, 7.7, 9.2], "log10_prefactor": 18.9}], "N(CH3)3*": [{"step": "N(CH3)3* → N(CH3)3(g)", "values": "as above"}, {"step": "N(CH3)3* → CH3N(CH2)CH3* + H*", "rev-vdW-DF2": [-0.06, 1.38, -0.6, 1.7, 3.3], "r²SCAN+rVV10": [0.17, 1.44, -1.1, 1.3, 3.0], "optB88-vdW": [-0.16, 1.45, -1.3, 1.1, 2.8], "RPBE": [-0.04, 1.52, -2.0, 0.5, 2.3], "bonds_at_the_saddle": "C–H 1.48 Å", "log10_prefactor": 13.9}]}, "the_precursor_alone": {"about": "One dose and purge of the precursor on the clean face at 400 °C, in rev-vdW-DF2's simulation.", "gases_given_off_less_taken_up_per_nm2": {"Cl2(g)": 12, "RuCl4(g)": -8.4, "AlCl3(g)": 0.18, "RuCl3(g)": 0.031}, "left_on_each_nm2": {"Cl*": 6.7, "AlCl3*": 0.73}, "doubt": "For its gases to leave at 400 °C, the model's crowding has to weaken their binding: Cl2's by at least 3.4 eV. On a real face they may stay, or react in another way.", "one_of_its_routes": "RuCl4(g) → Ru(s) + 2 Cl2(g)", "steps": [{"step": "RuCl4(g) → RuCl4*", "values": "as above"}, {"step": "RuCl4* → RuCl3* + Cl*", "values": "as above"}, {"step": "RuCl3* → RuCl2* + Cl*", "values": "as above"}, {"step": "RuCl2* → RuCl* + Cl*", "values": "as above"}, {"step": "RuCl* → Ru* + Cl*", "values": "as above"}, {"step": "2 Cl* → Cl2(g)", "times": "2", "note": "No minimum was found for Cl2*, whose pieces stand for it.", "rev-vdW-DF2": [5.58, 5.58, -44.2, -34.0, -26.8], "r²SCAN+rVV10": [5.79, 5.79, -46.3, -35.7, -28.3], "optB88-vdW": [5.75, 5.75, -46.0, -35.4, -28.1], "RPBE": [5.23, 5.23, -40.5, -30.9, -24.2], "log10_prefactor": 15.1}, {"step": "Ru* → Ru(s)", "values": "as above"}]}, "by_thermodynamics": {"about": "Each reactant's most favourable overall reaction by itself or with the film, whatever its rate, among the calculated solids and this network's gases, by rev-vdW-DF2's free energy at 300 °C.", "RuCl4": {"reaction": "4/3 RuAl(s) + RuCl4(g) → 4/3 AlCl3(s) + 7/3 Ru(s)", "electronic energy, and free energy at 200, 300 and 400 °C with each gas at 1 bar, in eV": {"rev-vdW-DF2": [-5.93, -4.76, -4.53, -4.3], "r²SCAN+rVV10": [-6.05, -4.88, -4.65, -4.42], "optB88-vdW": [-6.16, -4.99, -4.76, -4.54], "RPBE": [-4.02, -2.85, -2.62, -2.4]}, "agreement": "The functionals agree on the sign at 300 °C, where they differ by up to 2.14 eV, or 52% of its mean size."}, "AlH3(N(CH3)3)": {"reaction": "AlH3(N(CH3)3)(g) → AlN(s) + 3 CH4(g)", "electronic energy, and free energy at 200, 300 and 400 °C with each gas at 1 bar, in eV": {"rev-vdW-DF2": [-4.87, -5.97, -6.21, -6.44], "r²SCAN+rVV10": [-5.29, -6.39, -6.63, -6.86], "optB88-vdW": [-4.94, -6.04, -6.27, -6.5], "RPBE": [-4.98, -6.09, -6.32, -6.55]}, "agreement": "The functionals agree on the sign at 300 °C, where they differ by up to 0.42 eV, or 7% of its mean size."}}, "decomposition_in_the_gas": {"method": "Single points in Gaussian bases in our DFT code, on PBE0-D3(BJ) structures, for the single steps that a search with the learned potential OrbMol-v2 found likeliest. Saddles have transition-state theory's rates, and bonds that break without one a ceiling, from rejoining at every collision. The rates are for 10 Pa of the vapour in 100 Pa of N2, and are forward ones alone, so less is lost where the products rejoin. Surfaces, chains and routes of several steps aren't counted, and can be far faster. Against 5 measured rates of silanes' and aluminium alkyls' eliminations at high pressure, the rates were off by a mean factor of 18.1 in ωB97M-V, 19.8 in PBE0-D3(BJ) and 86.0 in r²SCAN-D4. As free-energy barriers, in ωB97M-V, 8 differences between them of over 0.2 eV (0.68 on average) were 29% off, and 100% had the right sign. So ωB97M-V missed our pass mark (tenfold, with differences under 50% off and 85% right in sign). No transition metal's rate was checked, nor the slowing at low pressure. These rates aren't in the simulation.", "RuCl4": {"fastest_at_400_°C": "RuCl4 → RuCl3 + Cl", "doubts": ["Some of these results are doubtful; see the notes after them."], "log10 of a ceiling on the calculated channels' forward rate per second at 200, 300 and 400 °C": {"ωB97M-V": [-10.2, -6.2, -3.5], "PBE0-D3(BJ)": [-10.6, -6.5, -3.8], "r²SCAN-D4": [-12.3, -7.9, -4.9], "ωB97M(2)": [-12.5, -8.1, -5.0], "CCSD(T)": [-9.8, -5.9, -3.2]}, "notes_on_the_results": {"doubts": ["The fastest channel, RuCl4 → RuCl3 + Cl, needs a change of spin, so its real rate may be lower by many powers of ten."]}}, "AlH3(N(CH3)3)": {"fastest_at_400_°C": "AlH3(N(CH3)3) → AlH3 + N(CH3)3", "log10 of a ceiling on the calculated channels' forward rate per second at 200, 300 and 400 °C": {"ωB97M-V": [2.3, 4.2, 5.3], "PBE0-D3(BJ)": [2.3, 4.2, 5.3], "r²SCAN-D4": [2.0, 4.1, 5.2], "ωB97M(2)": [2.2, 4.2, 5.3], "CCSD(T)": [2.1, 4.1, 5.3]}}}}, "simulated_growth": {"about": "Simulated every 25 °C. Growth is the metal's atoms a nm² in the last cycle, and counts from 0.15. It's unlimited, as in chemical vapour deposition, if it's over 30 or if a dose of the precursor by itself still deposits over a quarter as much after 200 to 1,900 s of it, on the shared steps, which lack any traps or routes that this cycle's add. That deposit may then still be changing, by tenfold or more. What one reactant deposits otherwise is named at about that share, and etching is a net loss of the metal. Such rates assume an endless supply of gas. Self-limited growth needn't be saturated, since the cycle may clear the residues that stop a reactant by itself. A window is where growth is self-limited, the metal's share of the deposit is within 9 at.% of the film's, the precursor doesn't go on depositing with its residues, and no foreign solid is named. One is named only if it's favoured at the end of every dose (in unlimited growth, of the precursor's), among the elements and the incomplete set of compounds, nearly all binary, that were calculated. The face also has to hold over one atom a nm² of each of its foreign elements, even if only in whole ligands, so a solid may be favoured within a window too. Of several, the one that gains most for each of its atoms is named, though another may be more stable. Where the cycles swing, and no solid passes that test in all of them, one that passes it in over half of them is named. All four functionals put every checked deposition from a halide, a carbonyl or RuO4 too far uphill, by about half of its enthalpy's mean size, so a lack of growth, or etching, may be false even where they agree.", "doubt": "Any metal from the precursor by itself grows at this compound face's rates, though it would soon cover the face, so such growth may be false. No calculated solid limits how fast AlHCl2 can leave, so that volatility is assumed. RuCl3 (which is assumed to be as volatile as RuI3) leaves as fast as its vapour pressure in the model allows at 400 to 600 °C in rev-vdW-DF2; 350 to 600 °C in r²SCAN+rVV10; 425 to 650 °C in optB88-vdW. That rate is an upper bound, and the pressure can be several powers of ten off, so any etching, onset or end of growth there is unsure. Each functional takes free RuCl4 at its own lowest spin, with 0 unpaired electrons in rev-vdW-DF2, but 4 in r²SCAN+rVV10. On the face they all began from rev-vdW-DF2's spin, so one that favours another may bind it too weakly, by up to several tenths of an eV. In rev-vdW-DF2 at 275 to 400 °C a dose converts or removes nearly all of the main solid in the one layer within reach, so with a deeper reach it might go on.", "rev-vdW-DF2": {"outcomes": {"50 °C": "no growth of RuAl, with solid AlCl3 favoured", "75 to 125 °C": "no growth of RuAl", "150 °C": "no growth of RuAl; the co-reactant by itself, from the clean face, goes on depositing its own metal", "175 to 250 °C": "growth, off the film's composition; the co-reactant by itself, from the clean face, goes on depositing its own metal", "275 °C": "growth, off the film's composition; a dose converts or removes nearly all of the main solid within reach, so the amounts may depend on that assumed depth; the co-reactant by itself, from the clean face, goes on depositing its own metal", "300 to 375 °C": "the cycles deposit an excess of the co-reactant's metal, off the film's composition; a dose converts or removes nearly all of the main solid within reach, so the amounts may depend on that assumed depth; the co-reactant by itself, from the clean face, goes on depositing its own metal", "400 to 475 °C": "unlimited growth, off the film's composition; a dose converts or removes nearly all of the main solid within reach, so the amounts may depend on that assumed depth; the co-reactant by itself, from the clean face, goes on depositing its own metal", "500 to 650 °C": "unlimited growth, off the film's composition; the co-reactant by itself, from the clean face, goes on depositing its own metal"}, "°C": [100, 150, 200, 250, 300, 350, 400], "Ru in a cycle": [0, 0.076, 4.4, 4.9, 12, 12, 17], "Al in a cycle": [0, 0, 1.6, 12, 240, 10000, 110000], "Ru from the precursor alone": [0, 0, 0.0052, 0.14, 0.86, 2.3, 6.3], "atoms from AlH3(N(CH3)3) alone, in one dose after a long exposure of the clean face": [0.0068, 0.37, 12, 230, 2600, 21000, 120000], "at_150_°C_where_the_cycles_give_no_growth": {"left_on_each_nm2": {"AlH3Cl*": 9.2, "RuCl4*": 3.6, "H*": 2.8}, "most_limiting_step": "RuCl4* → RuCl4(g), in the dose and purge of AlH3(N(CH3)3). Its barrier on the bare face is 6.84 eV. Made ten times faster both ways, it raises the growth a few cycles later from 0.076 to 0.38, the most of 18 tried that pile up no residue. Over the last 20 of 200 more cycles the mean growth is 0.38 with that haste, and 0.076 without."}}, "r²SCAN+rVV10": {"outcomes": {"50 °C": "no growth of RuAl, with solid AlCl3 favoured", "75 to 200 °C": "no growth of RuAl", "225 to 250 °C": "self-limited growth, off the film's composition", "275 to 325 °C": "growth, off the film's composition; the co-reactant by itself, from the clean face, goes on depositing its own metal", "350 to 650 °C": "the cycles deposit an excess of the co-reactant's metal, off the film's composition; a dose converts or removes nearly all of the main solid within reach, so the amounts may depend on that assumed depth; the co-reactant by itself, from the clean face, goes on depositing its own metal"}, "°C": [100, 150, 200, 250, 300, 350, 400], "Ru in a cycle": [0, 0, 0.069, 4.3, 5.2, 7.8, 9.7], "Al in a cycle": [0, 0, 0, 0.023, 3.5, 45, 1000], "Ru from the precursor alone": [0, 0, 0, 0, 0.01, 0.14, 0.78], "atoms from AlH3(N(CH3)3) alone, in one dose after a long exposure of the clean face": [0, 0, 0.026, 0.91, 18, 180, 1600], "at_200_°C_where_the_cycles_give_no_growth": {"left_on_each_nm2": {"AlH3Cl*": 9.3, "RuCl4*": 3.4, "H*": 1.0}, "most_limiting_step": "AlH2Cl* → AlHCl* + H*, in the dose and purge of AlH3(N(CH3)3). Its barrier on the bare face is 1.28 eV. Made ten times faster both ways, it raises the growth a few cycles later from 0.069 to 0.17, the most of 21 tried that pile up no residue. Over the last 20 of 200 more cycles the mean growth is 0.17 with that haste, and 0.069 without."}}, "optB88-vdW": {"outcomes": {"50 °C": "no growth of RuAl, with solid AlCl3 favoured", "75 to 150 °C": "no growth of RuAl", "175 to 250 °C": "growth, off the film's composition; the co-reactant by itself, from the clean face, goes on depositing its own metal", "275 °C": "growth, off the film's composition; a dose converts or removes nearly all of the main solid within reach, so the amounts may depend on that assumed depth; the co-reactant by itself, from the clean face, goes on depositing its own metal", "300 to 375 °C": "the cycles deposit an excess of the co-reactant's metal, off the film's composition; a dose converts or removes nearly all of the main solid within reach, so the amounts may depend on that assumed depth; the co-reactant by itself, from the clean face, goes on depositing its own metal", "400 to 500 °C": "unlimited growth, off the film's composition; a dose converts or removes nearly all of the main solid within reach, so the amounts may depend on that assumed depth; the co-reactant by itself, from the clean face, goes on depositing its own metal", "525 to 650 °C": "unlimited growth, off the film's composition; the co-reactant by itself, from the clean face, goes on depositing its own metal"}, "°C": [100, 150, 200, 250, 300, 350, 400], "Ru in a cycle": [0, 0.1, 4.2, 4.5, 13, 14, 16], "Al in a cycle": [0, 0, 0.52, 8.8, 95, 4400, 56000], "Ru from the precursor alone": [0, 0, 0.0058, 0.14, 1.1, 2.1, 5.0], "atoms from AlH3(N(CH3)3) alone, in one dose after a long exposure of the clean face": [0.008, 0.15, 5.8, 110, 1300, 11000, 66000], "at_150_°C_where_the_cycles_give_no_growth": {"left_on_each_nm2": {"H*": 9.4, "AlH3Cl*": 9.2, "RuCl4*": 3.6}, "most_limiting_step": "2 H* → H2*, in the dose and purge of AlH3(N(CH3)3). Its barrier on the bare face is 1.35 eV. Made ten times faster both ways, it raises the growth a few cycles later from 0.1 to 0.28, the most of 18 tried that pile up no residue. Over the last 20 of 200 more cycles the mean growth is 0.32 with that haste, and 0.1 without."}}, "RPBE": {"outcomes": {"50 °C": "no growth of RuAl, with solid AlCl3 favoured", "75 to 100 °C": "no growth of RuAl", "125 to 150 °C": "self-limited growth, off the film's composition", "175 °C": "growth, off the film's composition; the co-reactant by itself, from the clean face, goes on depositing its own metal", "200 °C": "growth; the co-reactant by itself, from the clean face, goes on depositing its own metal", "225 °C": "growth, off the film's composition; a dose converts or removes nearly all of the main solid within reach, so the amounts may depend on that assumed depth; the co-reactant by itself, from the clean face, goes on depositing its own metal", "250 to 450 °C": "the cycles deposit an excess of the co-reactant's metal, off the film's composition; a dose converts or removes nearly all of the main solid within reach, so the amounts may depend on that assumed depth; the co-reactant by itself, from the clean face, goes on depositing its own metal", "475 to 525 °C": "unlimited growth, off the film's composition; a dose converts or removes nearly all of the main solid within reach, so the amounts may depend on that assumed depth; the co-reactant by itself, from the clean face, goes on depositing its own metal", "550 to 650 °C": "unlimited growth, off the film's composition; the co-reactant by itself, from the clean face, goes on depositing its own metal"}, "°C": [100, 150, 200, 250, 300, 350, 400], "Ru in a cycle": [0.094, 3.9, 2.2, 6.4, 7.5, 7.8, 9.0], "Al in a cycle": [0, 0, 2.1, 85, 1300, 10000, 51000], "Ru from the precursor alone": [0, 0, 0.15, 0.036, -0.011, 0, 0.1], "atoms from AlH3(N(CH3)3) alone, in one dose after a long exposure of the clean face": [0, 0.15, 6.0, 120, 1400, 10000, 51000], "at_100_°C_where_the_cycles_give_no_growth": {"left_on_each_nm2": {"AlH3Cl*": 9.3, "RuCl4*": 3.3, "H*": 1.2, "Cl*": 0.11}, "most_limiting_step": "Cl* + H* → HCl*, in the dose and purge of RuCl4. Its barrier on the bare face is 1.90 eV. Made ten times faster both ways, it raises the growth a few cycles later from 0.094 to 0.26, the most of 12 tried that pile up no residue. Over the last 20 of 200 more cycles the mean growth is 0.26 with that haste, and 0.094 without."}}, "rev-vdW-DF2, if every adsorbate crowds every other": {"50 °C": "no growth of RuAl, with solid AlCl3 favoured", "75 to 150 °C": "no growth of RuAl", "175 to 225 °C": "no growth of RuAl; the co-reactant by itself, from the clean face, goes on depositing its own metal", "250 to 650 °C": "unlimited growth, off the film's composition; the co-reactant by itself, from the clean face, goes on depositing its own metal"}, "rev-vdW-DF2, if a metal atom can join or leave the film with one halogen, as at a kink": {"50 °C": "no growth of RuAl, with solid AlCl3 favoured", "75 to 125 °C": "no growth of RuAl", "150 °C": "no growth of RuAl; the co-reactant by itself, from the clean face, goes on depositing its own metal", "175 to 250 °C": "growth, off the film's composition; the co-reactant by itself, from the clean face, goes on depositing its own metal", "275 °C": "growth, off the film's composition; a dose converts or removes nearly all of the main solid within reach, so the amounts may depend on that assumed depth; the co-reactant by itself, from the clean face, goes on depositing its own metal", "300 to 350 °C": "the cycles deposit an excess of the co-reactant's metal, off the film's composition; a dose converts or removes nearly all of the main solid within reach, so the amounts may depend on that assumed depth; the co-reactant by itself, from the clean face, goes on depositing its own metal", "375 to 450 °C": "unlimited growth, off the film's composition; a dose converts or removes nearly all of the main solid within reach, so the amounts may depend on that assumed depth; the co-reactant by itself, from the clean face, goes on depositing its own metal", "475 to 650 °C": "unlimited growth, off the film's composition; the co-reactant by itself, from the clean face, goes on depositing its own metal"}}, "one_simulated_cycle": {"about": "Cycle 68 of rev-vdW-DF2's simulation at 175 °C, on each nm². Only the largest amounts are given.", "doses": [{"dose": "RuCl4", "gases_given_off_less_taken_up": {"HCl(g)": 2.7, "RuCl4(g)": -2.6, "Cl2(g)": 1.6, "AlCl3(g)": 1.3, "[RuCl4]2(g)": -0.57, "H2(g)": 0.41, "AlHCl2(g)": 0.12}, "left_after_its_purge": {"AlH3Cl*": 7.1, "H*": 5.0, "RuCl4*": 2.9, "AlCl3*": 0.73, "Cl*": 0.17}, "change_in_solids": {"Ru(s)": 0.89}}, {"dose": "AlH3(N(CH3)3)", "gases_given_off_less_taken_up": {"AlH3(N(CH3)3)(g)": -3.6, "N(CH3)3(g)": 3.6, "H2(g)": 2.9, "AlHCl2(g)": 1.4, "AlCl3(g)": 0.74}, "left_after_its_purge": {"AlH3Cl*": 9.3, "Cl*": 6.7, "H*": 2.1}, "change_in_solids": {"Ru(s)": 2.9}}]}, "simulated_window_up_to_400_°C": {"rev-vdW-DF2": "none", "r²SCAN+rVV10": "none", "optB88-vdW": "none", "RPBE": "none", "agreement": "No functional has one.", "rev-vdW-DF2, if every adsorbate crowds every other": "none", "rev-vdW-DF2, if the steps whose tops weren't found have no barrier": "none", "rev-vdW-DF2, if a metal atom can join or leave the film with one halogen, as at a kink": "none", "self-limited growth, without the window's other conditions": {"rev-vdW-DF2": "none", "r²SCAN+rVV10": "225 to 250 °C", "optB88-vdW": "none", "RPBE": "125 to 150 °C"}}}